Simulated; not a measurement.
{"formula": "MgAgAu", "space_group": "Imm2", "property": "Bader charges", "method": {"name": "r²SCAN, with Bader's analysis of the density", "program": "our DFT code", "known_error": "In our tests on over 100 crystals, our DFT code's and VASP's mean charges of an element differed by 0.01 e in the median, and by about 0.3 e at most, in perchlorates, where our DFT code's match a calculation with all the electrons."}, "notes": ["A Bader charge is not an oxidation state: in a salt it's usually smaller, and in an alloy it also counts how the atoms share the space.", "Our own script averages the atoms' charges, and gives any maximum of the density on a bond between two like atoms of a non-metal or metalloid to those atoms.", "Electrons between the atoms, as in an electride, count as an atom's unless the density has a maximum there.", "The values leave out spin–orbit coupling."], "structure": {"cell": {"a": 3.246, "b": 3.608, "c": 8.999}, "sites": [["Mg", "2a", 0, 0, 0], ["Ag", "2a", 0, 0, 0.3311], ["Au", "2a", 0, 0, 0.6564]], "relaxed_in": "r²SCAN", "starting_structure": "a calculated one from the Alexandria database"}, "values": {"mean_charges_e": {"Mg": 1.61, "Ag": -0.47, "Au": -1.14}, "mean_basin_volumes_Å3": {"Mg": 5.8, "Ag": 21.3, "Au": 25.6}}, "ground_state": {"method": "r²SCAN", "program": "our DFT code", "energy_above_hull_meV_per_atom": 72, "magnetic_order": "none"}, "notes_on_the_results": {"notes": ["The remaining notes are on the crystal's structure and ground state.", "Another structure of this formula, one from Alexandria in space group Cmcm, lies 34 meV per atom below the crystal."]}, "run_times": {"this_property": ["Our DFT code, r²SCAN single point with Bader charges (3 atoms, 3,969 k-points): 41 s on 4 vCPUs (Intel Xeon)."]}}